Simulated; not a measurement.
{"series": "CH3CCH2N(CH3)CH3*, on the clean faces of conductors", "what_changes": "the face", "about": "These values are gathered from the members' own records, and the series may have further members that aren't given here. A pair of members is compared in the methods that have both. The methods disagree on it if two put it in opposite orders, each by more than any stated margin, and it's otherwise too close to tell if one is within that margin. Signs are counted likewise. A percentage is null where the mean size is within the margin. Agreement between methods doesn't show that they're right.", "quantities": [{"quantity": "the energy of 5 CH4(g) + NH3(g) → CH3CCH2N(CH3)CH3* + 6 H2(g), in eV", "methods_and_checks": ["Plane-wave PAW DFT. rev-vdW-DF2 made the structures and vibrations, from starts that learned potentials proposed, and r²SCAN+rVV10, optB88-vdW and RPBE are single points on those structures. optB88-vdW is close kin to rev-vdW-DF2, so their agreement shows little, and RPBE has no dispersion, so it binds large fragments too weakly. A star marks what is adsorbed. Each fragment is alone in its cell on a clean face, where a film that grows is crowded and rough. Energies are electronic, with no zero-point energy unless they say so. Against 9 binding energies of H, O and small molecules on Ru, Rh and Ir, derived from measurements, the mean absolute error was 0.33 eV (29% of the mean size) in rev-vdW-DF2, 0.49 (43%) in r²SCAN+rVV10, 0.33 (29%) in optB88-vdW and 0.29 (25%) in RPBE. In rev-vdW-DF2, all of them were too strong. RPBE's error is mostly that of NH₃ and two alkanes, which it binds too weakly or not at all. In rev-vdW-DF2, 7 differences between them of over 0.2 eV (0.61 on average) were 25% off, and 100% had the right sign. So rev-vdW-DF2 missed our pass mark (0.2 eV and 25%, with differences under 50% off and 85% right in sign). Trends between faces are barely tested. No measured case had a halogen, a precursor or a large ligand, or was on Mo or a compound."], "members": [{"member": "NiAl(100)", "rev-vdW-DF2": 2.82, "r²SCAN+rVV10": 3.28, "optB88-vdW": 2.7, "RPBE": 4.98}, {"member": "NiAl(110)", "rev-vdW-DF2": 4.44, "r²SCAN+rVV10": 4.95, "optB88-vdW": 4.35, "RPBE": 6.73}, {"member": "NiSi(111)", "rev-vdW-DF2": 2.96, "r²SCAN+rVV10": 3.26, "optB88-vdW": 2.93, "RPBE": 5.31}, {"member": "Ni₂Al₃(10-11)", "rev-vdW-DF2": 3.03, "r²SCAN+rVV10": 3.57, "optB88-vdW": 2.92, "RPBE": 5.04}], "agreement": {"margin": 0.05, "all methods but RPBE": {"on_each_member's_sign": {"agree": 4, "disagree": 0}, "on_each_pair's_order": {"agree": 4, "disagree": 0, "too_close_to_tell": 2}}, "all methods": {"on_each_member's_sign": {"agree": 4, "disagree": 0}, "on_each_pair's_order": {"agree": 4, "disagree": 1, "too_close_to_tell": 1}}, "r²SCAN+rVV10 against rev-vdW-DF2": {"on_each_member's_sign": {"agree": 4, "disagree": 0}, "on_each_pair's_order": {"agree": 5, "disagree": 0, "too_close_to_tell": 1}, "mean_difference": 0.452, "mean_absolute_difference_as_percent_of_the_mean_size": 13.7, "mean_absolute_difference_in_changes_between_members_as_percent_of_their_mean_size": 15.6}, "optB88-vdW against rev-vdW-DF2": {"on_each_member's_sign": {"agree": 4, "disagree": 0}, "on_each_pair's_order": {"agree": 5, "disagree": 0, "too_close_to_tell": 1}, "mean_difference": -0.0875, "mean_absolute_difference_as_percent_of_the_mean_size": 2.6, "mean_absolute_difference_in_changes_between_members_as_percent_of_their_mean_size": 5.9}, "RPBE against rev-vdW-DF2": {"on_each_member's_sign": {"agree": 4, "disagree": 0}, "on_each_pair's_order": {"agree": 5, "disagree": 1}, "mean_difference": 2.2, "mean_absolute_difference_as_percent_of_the_mean_size": 66.5, "mean_absolute_difference_in_changes_between_members_as_percent_of_their_mean_size": 23.3}}}]}